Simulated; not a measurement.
{"formula": "CaPd2Ga3", "space_group": "P6/mmm", "property": "optical response and colour of a metal", "method": {"name": "r²SCAN", "program": "dft", "known_error": "In our tests on 21 metals, its reflectance near 633 nm missed the measured one by 4 percentage points in the median, but by 19 to 28 in copper, TiN and AuAl₂, and in an earlier test by 38 in VN."}, "notes": ["The spectrum is that of independent particles, without local fields or spin–orbit coupling. The free electrons' damping isn't calculated, but taken as 0.1 eV. The transitions between bands are smeared by 0.1 eV, and their lifetimes, which would smooth peaks and dips, are left out.", "A reflectance is a flat surface's at normal incidence, and the colour is that of its mirror reflection in daylight. They and ε are means over polarisations. The film is free-standing and has that mean ε, and the sunlight is AM1.5G. The sphere is far smaller than the wavelength, and a value for a range is a mean over photon energy. The dip is the lowest clear local minimum from 390 to 750 nm, and its place is only rough.", "The lowest plasmon is taken as the first energy at which ε₁ rises through zero with an ε₂ under 2, or under 5 if that zero is sharp. The strongest peak of energy loss can lie far higher. Over 8 eV ε₁ often grazes zero, so the plasmon can be many eV wide, and another zero could have counted. Its energy hasn't been tested against measurement."], "caution": "The crystal's structure or ground state is in some doubt; see the notes after the results.", "structure": {"cell": {"a": 5.395, "c": 4.212}, "sites": [["Ca", "1a", 0, 0, 0], ["Pd", "2c", "1/3", "2/3", 0], ["Ga", "3g", 0.5, 0, 0.5]], "relaxed_in": "r²SCAN", "starting_structure": "a calculated one from the Alexandria database"}, "values": {"unscreened_plasma_energy_of_free_electrons_eV": 5.8, "least_unscreened_plasma_energy_over_polarisations_eV": 5.73, "polarisation_of_plasmon_and_onset": "none, as they are those of the mean ε", "lowest_plasmon_eV": 13.03, "interband_onset_eV": null, "reflectance_percent": {"450 nm": 39, "550 nm": 55, "633 nm": 64, "650 nm": 65}, "permittivity_at_633_nm": {"ε1": -8.2, "ε2": 9.4}, "dip_in_reflectance": {"wavelength_nm": 460, "reflectance_percent": 39}, "interband_ε2": {"0.5 eV": 57, "0.75 eV": 50, "1 eV": 27, "1.25 eV": 19, "1.5 eV": 12, "2 eV": 8.8, "3 eV": 9.4, "5 eV": 7.8}, "plasmonic_quality_−ε1/ε2_at_633_nm": 0.87, "colour_CIELAB": {"L*": 79, "a*": 3, "b*": 16, "C*": 16}, "sunlight_absorbed_by_an_opaque_piece_percent": 32, "daylight_through_a_10_nm_film_percent": 44, "width_of_hyperbolic_range_eV": 0.0, "absorption_of_a_small_sphere_in_water_um2_per_um3": {"400 to 700 nm": 28, "700 to 1350 nm": 4.5}, "mean_interband_ε2_from_800_to_2500_nm": 32}, "ground_state": {"method": "r²SCAN", "program": "dft", "energy_above_hull_meV_per_atom": 32, "magnetic_order": "none"}, "notes_on_the_results": {"notes": ["The free electrons' plasma energy is 5.80 eV (5.7 across c and 5.9 along c). The mean ε₁ first rises through zero at 3.62 eV, but with an ε₂ of 5.5 that is too damped to count as a plasmon. The lowest zero that is sharp, or has little loss, is the plasmon at 13.03 eV.", "Up to 8 eV, the mean ε₂ of the transitions between bands has local peaks of 9.4 at 3.0 eV and 8.2 at 5.2 eV. It is already over 1 at 0.3 eV, the lowest energy that is looked at, so no onset is given. A clear window, in which it stays under 1 just above the plasmon, is looked for only where the plasmon lies under 5 eV.", "At 633 nm, depending on the polarisation, it reflects 62% across c and 68% along c, a contrast of 6 points.", "Between 0.5 and 5 eV, a small sphere of it in water absorbs with its most prominent peak at 3.49 eV, where its cross-section for each volume is 54 μm² per μm³ and ε is −2.4 + 5.8i for the polarisation that absorbs most. The sphere's plasmon needs ε₁ near −3.5 and a small ε₂.", "From 2.75 eV to 3.07 eV, ε₁ is negative for one polarisation and positive for another, and that is the widest of several such stretches. But to count as hyperbolic it has to be larger in size than ε₂ in both, and no such range is 0.05 eV wide. Within that stretch it comes nearest at 2.88 eV, where ε is 0.60 + 8.0i across c and −2.2 + 12i along c.", "The remaining notes are on the crystal's structure and ground state.", "Another structure of this formula, one built by analogy with a form of CaPd₂Al₃, in space group P6/mmm too but with its atoms arranged differently, lies 15 meV per atom below the crystal."]}, "run_times": {"this_property": ["r²SCAN single point with independent-particle optics (6 atoms, 640 k-points, 91 bands, k·p interpolation between the k-points): 70 s on 4 vCPUs (Intel Xeon)."]}}